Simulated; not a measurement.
{"formula": "Ba6PtAu", "space_group": "P-31c", "property": "magnetic ground state among collinear orders", "method": {"name": "r²SCAN", "program": "dft", "known_error": "On metals with no moment on V to Ni or in an f shell in our tests, it told rightly whether a magnet has a net moment or is an antiferromagnet in 4 of 7, gave moments to 7 of 18 that have no magnetic order, and made weak magnets' moments several times too large. Its competing phases and elements may have used any of our builds. Put on one zero, their energies agreed within 0.13 meV per atom in nine of ten, but about one magnetic run in fifty ended in another state."}, "notes": ["The values with spin–orbit coupling rest on a further run, with no atom moved and the spins started along c. All the others leave it out.", "The polarisation is averaged over about 0.1 eV."], "caution": "Some of these results are doubtful; see the notes after them.", "structure": {"cell": {"a": 7.953, "c": 15.173}, "sites": [["Ba", "12i", 0.0059, 0.3246, 0.1213], ["Pt", "2b", 0, 0, 0], ["Au", "2c", "1/3", "2/3", 0.25]], "relaxed_in": "r²SCAN", "starting_structure": "a calculated one from the Alexandria database"}, "values": {"magnetic_order": "ferromagnetic", "kind_of_order_is_decided_in_this_method": true, "net_moment_μB_per_formula_unit": 0.5, "magnetisation_T": 0.014, "spin_polarisation_at_fermi_level_percent": 2, "with_spin_orbit": {"net_spin_moment_μB_per_formula_unit": 0.51}, "without_it_on_the_same_k_points": {"net_spin_moment_μB_per_formula_unit": 0.47}, "list_of_orders": [{"order": "parallel spins", "energy_meV_per_magnetic_atom": 0}, {"order": "no moments", "energy_meV_per_magnetic_atom": 18.5}]}, "ground_state": {"method": "r²SCAN", "program": "dft", "energy_above_hull_meV_per_atom": 7}, "notes_on_the_results": {"notes": ["By their coarse meshes of k-points, the list's energies can be several meV off.", "The moment lies between the atoms. DFT often gives a metal weak moments that the real one lacks, so this one's may not be real.", "This is the lowest state found from six collinear starts. The list's distances and energies, per Pt or Au atom, are from rougher runs with fewer k-points, on the structure relaxed from parallel spins. With the two compared states relaxed and with the full k-points, the best other state lies 14.3 meV per Pt or Au atom higher. Most of the moment lies outside the spheres of the atoms that count as magnetic, so these energies aren't couplings between those atoms' spins."]}}